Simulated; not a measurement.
{"formula": "AuSn4Sb2", "space_group": "C2/m", "property": "Mössbauer parameters", "of": {"nucleus": "121Sb"}, "method": {"name": "r²SCAN+rVV10", "program": "dft", "known_error": "In our tests its isomer shifts missed 16 measured ones by 0.5 mm/s on average, and its quadrupole couplings missed 83 measured ones of various elements, three of them Sb's, by 10% in the median."}, "notes": ["The parameters are for atoms at rest. Velocities are for the γ ray of 37.13 keV. The coupling is eQVzz, for the ground level's tabulated quadrupole moment Q of −543 mb (Stone, IAEA, INDC(NDS)-0833, 2021).", "The isomer shift is against InSb, from the density at the nucleus by a straight line that is fitted to the measured shifts of 16 sites. In our tests that line put InSb itself at +0.47 mm/s, and not at zero. How well it ranks similar crystals hasn't been tested.", "Spin–orbit coupling is left out, which can move the gradients at and beside Au, Sn and Sb. In our tests it moved some heavy elements' by next to nothing, and Bi's in Bi₂Se₃ by over half."], "values": {"sites": {"Sb": {"isomer_shift_mm_per_s": -0.81, "quadrupole_coupling_mm_per_s": -3.2, "Vzz_1e21_V_per_m2": 7.31, "asymmetry": 0.1, "Vzz_axis": "at 65° to its shortest bond (to Sn)"}}}, "structure": {"cell": {"a": 12.803, "b": 4.219, "c": 7.89, "beta": 109.79}, "sites": [["Au", "2a", 0, 0, 0], ["Sn", "4i", 0.1255, 0, 0.3468], ["Sn", "4i", 0.3513, 0, 0.0248], ["Sb", "4i", 0.3622, 0, 0.4026]], "relaxed_in": "r²SCAN+rVV10", "starting_structure": "a calculated one from the Alexandria database"}, "ground_state": {"method": "r²SCAN+rVV10", "program": "dft", "energy_above_hull_meV_per_atom": 98, "magnetic_order": "none"}, "notes_on_the_results": {"notes": ["By Löwdin's projections, Sb's valence shell holds 1.62 s and 3.35 p electrons, of which the p orbital along the axis of Vzz holds 1.09 electrons, and the two across it 1.13 each on average. These counts move charge from anions to cations, so they compare only between sites with like neighbours, and to about 0.03 electron. In our tests an imbalance of under 0.2 electron followed the gradient poorly. In a few test crystals an s electron was worth about −19 mm/s of shift, and a p electron +1."]}, "run_times": {"this_property": ["r²SCAN+rVV10 single point with electric field gradients, 2 runs (7 atoms): 16 s (972 k-points) and 35 s (2,112 k-points) on 16 vCPUs.", "r²SCAN+rVV10 single point (7 atoms, 525 k-points): 14 s on 16 vCPUs (AMD EPYC).", "Together these used 17 vCPU-minutes."]}}